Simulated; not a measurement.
{"material": "amorphous Hf₆₀Si₂₉Al₁₁ oxynitride with 38% N", "family": "amorphous high-κ oxides", "design": {"base": "Hf", "second": "Al", "second_percent": 11, "third": "Si", "third_percent": 29, "fourth": null, "fourth_percent": 0, "nitrogen": 38}, "nominal_atomic_percent": {"Al": 4.18, "Hf": 22.78, "N": 23.58, "O": 38.47, "Si": 11.01}, "method": "The learned potential PET-MAD-S 1.6 cooled 6 melts of about 101 atoms (starting temperature 4000 to 4400 K) at 89 to 98 K/ps, with its pressure corrected to DFT's, to 45% of their starting temperature, and then to 300 K in a few ps. r²SCAN+rVV10 then relaxed each glass's atoms and volume at 0 K. Springs kept the hot anions from pairing. So fast a quench leaves more disorder than a real glass has, and the composition may really crystallise or unmix. VASP then calculated the cells in r²SCAN+rVV10 at one k-point, without spin. A cell counts as relaxed if no force is over 0.15 eV/Å. A learned potential proposes how the ions follow a strain or a field, and directions in which it slides are pinned. That can leave one cell's modulus a fifth too high. The moduli are Voigt's averages, an upper bound. Neighbours are counted within 1.32 times the cation's usual distance to its three nearest anions, and their means are over the cations. The mean bond length averages each kind of bond's median. The formation energy is from the elements' crystals and molecules, whose runs had their own cutoff and k-meshes, with no correction. The electrons' responses are plain r²SCAN's. The spectrum is of independent electrons on a finer mesh, with the empty bands raised by HSE06's shift. Tauc's line is fitted where α is 30,000 to 200,000 per cm, and no gap is given where it ends well below the cells' lowest transitions. The index is at 633 nm, from ε∞ in a finite field, with that spectrum's dispersion.", "check_against_measurements": {"summary": "Against measurements on dense films and bulk glasses of oxides and oxynitrides, this method's mean error, and its root-mean-square error in a change, were: density 1% low and 5% (45 cases); Young's modulus 18% low and 21% (29 cases); index 1% high and 3% (34 cases); dielectric constant κ 3% low and 37% (76 cases); Tauc gap 13% low and 23% (31 cases, and 1 with no value). Over amorphous materials of all sorts, they were 1% high and 2% for 50 bond lengths, and 1% high and 13% for 53 coordination numbers. No formation energy or thermal conductivity was compared.", "properties": {"density": {"bar": "met", "least_change_taken_as_resolved": "12%"}, "Young's modulus": {"bar": "missed, with an error in a change of 21% (23% among films), against a bar of 11% and 64% for predicting no change", "least_change_taken_as_resolved": "26%"}, "refractive index": {"bar": "missed, with an error in a change of 4.1% among films, against a bar of 3.5% and 19% for predicting no change", "least_change_taken_as_resolved": "7%"}, "dielectric constant κ": {"bar": "missed, with an error in a change of 37% (45% among films), against a bar of 15% and 90% for predicting no change", "least_change_taken_as_resolved": "57%"}, "Tauc gap": {"bar": "missed, with an error in a change of 23%, against a bar of 9% and 39% for predicting no change", "least_change_taken_as_resolved": "26%"}, "mean bond length": {"bar": "missed, with an error in a change of 2.7% among films, against a bar of 2% and 22% for predicting no change", "least_change_taken_as_resolved": "4%"}, "mean coordination number": {"bar": "missed, with an error in a change of 13% (15% among films), against a bar of 10% and 69% for predicting no change", "least_change_taken_as_resolved": "17%"}}}, "density_g_per_cm3": {"mean": 7.343, "standard_error": 0.085, "cells": 6}, "youngs_modulus_gpa": {"mean": 154.13, "standard_error": 5.84, "cells": 5}, "refractive_index": {"mean": 2.139, "standard_error": 0.011, "cells": 4}, "static_dielectric_constant": {"mean": 15.577, "standard_error": 0.822, "cells": 4}, "tauc_gap_ev": {"mean": 4.025, "standard_error": 0.049, "cells": 4}, "mean_coordination": {"mean": 5.226, "standard_error": 0.063, "cells": 6}, "mean_bond_length_angstrom": {"mean": 2.002, "standard_error": 0.008, "cells": 6}, "formation_energy_ev_per_atom": {"mean": -2.643, "standard_error": 0.005, "cells": 6}, "reuss_lower_bound_on_youngs_modulus_gpa": 143.87, "neighbours": {"Al": {"N": {"number": 1.96, "median_distance_angstrom": 1.857}, "O": {"number": 2.44, "median_distance_angstrom": 1.815}}, "Hf": {"N": {"number": 2.413, "median_distance_angstrom": 2.146}, "O": {"number": 3.543, "median_distance_angstrom": 2.119}}, "N": {"Al": {"number": 0.343, "median_distance_angstrom": 1.857}, "Hf": {"number": 2.329, "median_distance_angstrom": 2.146}, "Si": {"number": 0.881, "median_distance_angstrom": 1.708}}, "O": {"Al": {"number": 0.262, "median_distance_angstrom": 1.815}, "Hf": {"number": 2.099, "median_distance_angstrom": 2.119}, "Si": {"number": 0.618, "median_distance_angstrom": 1.659}}, "Si": {"N": {"number": 1.881, "median_distance_angstrom": 1.708}, "O": {"number": 2.149, "median_distance_angstrom": 1.659}}}, "spectrum": {"note": "Near and below the gap it includes the defect states that so fast a quench leaves.", "photon_energy_ev": [3.0, 3.5, 4.0, 4.5, 5.0, 5.5, 6.0, 6.5, 7.0], "epsilon_2": [0.008, 0.003, 0.038, 0.296, 1.09, 2.13, 3.095, 3.877, 4.251]}, "notes_on_the_results": {"remarks": ["Cell 6 gave no elastic constants. They came out unstable, which this method's noise can cause.", "HSE06's highest filled and lowest empty levels at Γ, which may be a defect's, lie 4.00, 4.05, 4.08, 2.95 eV apart in the cells. It puts the six levels on each side of the gap 0.88 eV further apart, on average, than r²SCAN does.", "Tauc's line is fitted to the cells' mean r²SCAN spectrum of independent electrons, raised by that much, where α is 30,000 to 200,000 cm⁻¹. α first reaches 10,000 cm⁻¹ at 4.25 eV and 100,000 cm⁻¹ at 5.00 eV.", "The cells' own indices are 2.119, 2.168, 2.123, 2.144, and those cells' mean density is 7.266 g/cm³."]}, "run_times": ["melt and quench on the learned potential PET-MAD-S 1.6 (with VASP's single points, to correct its pressure), 6 runs (97 to 103 atoms): 2,782 to 7,656 s each on 4 vCPUs (AMD EPYC, Intel Xeon).", "r²SCAN+rVV10 relaxation in VASP, 6 runs (97 to 103 atoms): 331 to 734 s each on 16 vCPUs (AMD EPYC, Intel Xeon).", "r²SCAN response to a field in VASP, 4 runs (97 to 103 atoms): 585 to 1,757 s each on 16 vCPUs (AMD EPYC, Intel Xeon).", "r²SCAN+rVV10 force constants in VASP, 4 runs (97 to 103 atoms): 567 to 781 s each on 16 vCPUs (AMD EPYC, Intel Xeon).", "r²SCAN+rVV10 elastic constants in VASP, 5 runs (97 to 103 atoms): 870 to 1,372 s each on 16 vCPUs (AMD EPYC).", "HSE06 levels in VASP, 4 runs (97 to 103 atoms): 148 to 225 s each on 16 vCPUs (AMD EPYC).", "r²SCAN optical spectrum in VASP, 4 runs (97 to 103 atoms): 455 to 790 s each on 16 vCPUs (AMD EPYC, Intel Xeon).", "r²SCAN+rVV10 elastic constants in VASP, with no result: 1,104 s on 16 vCPUs (Intel Xeon)."]}